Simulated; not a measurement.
{"formula": "Hf2Ru3Sb2", "space_group": "R3m", "property": "Bader charges", "method": {"name": "r²SCAN, with Bader's analysis of the density", "program": "our DFT code", "known_error": "In our tests on over 100 crystals, our DFT code's and VASP's mean charges of an element differed by 0.01 e in the median, and by about 0.3 e at most, in perchlorates, where our DFT code's match a calculation with all the electrons."}, "notes": ["Sites are numbered by element in the order of the structure's list, and are given only where an element's atoms differ by 0.05 e or more.", "A Bader charge is not an oxidation state: in a salt it's usually smaller, and in an alloy it also counts how the atoms share the space.", "Our own script averages the atoms' charges, and gives any maximum of the density on a bond between two like atoms of a non-metal or metalloid to those atoms.", "The values leave out spin–orbit coupling."], "caution": "The crystal's structure or ground state is in some doubt; see the notes after the results.", "structure": {"cell": {"a": 4.481, "c": 21.853}, "sites": [["Hf", "3a", 0, 0, 0], ["Hf", "3a", 0, 0, 0.4928], ["Ru", "3a", 0, 0, 0.1245], ["Ru", "3a", 0, 0, 0.6189], ["Ru", "3a", 0, 0, 0.8731], ["Sb", "3a", 0, 0, 0.2517], ["Sb", "3a", 0, 0, 0.7433]], "relaxed_in": "r²SCAN", "starting_structure": "a calculated one from the Open Quantum Materials Database"}, "values": {"mean_charges_e": {"Hf": 1.62, "Ru": -1.02, "Sb": -0.09}, "charges_of_unlike_sites_e": {"Ru1": -1.16, "Ru2": -1.15, "Ru3": -0.75, "Sb1": 0.08, "Sb2": -0.26}, "mean_basin_volumes_Å3": {"Hf": 13.6, "Ru": 18.9, "Sb": 21.4}}, "ground_state": {"method": "r²SCAN", "program": "our DFT code", "energy_above_hull_meV_per_atom": 0, "magnetic_order": "none"}, "notes_on_the_results": {"notes": ["The remaining notes are on the crystal's structure and ground state.", "Without spin–orbit coupling, a narrow gap in r²SCAN of a compound of Sb, Te, Hg or Tl can be too wide as well as too narrow."]}, "run_times": {"this_property": ["Our DFT code, r²SCAN single point with Bader charges (7 atoms, 338 k-points): 26 s on 4 vCPUs (AMD EPYC)."]}}